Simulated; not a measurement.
{"formula": "NaErS2", "space_group": "R-3m", "property": "dielectric response", "method": {"name": "r²SCAN perturbation theory, at 0 K", "program": "our DFT code", "known_error": "In our tests against measurements, in r²SCAN, electronic permittivities of main-group and closed-shell compounds were typically 4% too high (65 crystals), and static ones under 20 were 4% off (85, mostly measured at room temperature), but no tested crystal had 4f in the core without being an oxide."}, "notes": ["The indices and the reflectance, at normal incidence, hold well below the gap and above the vibrations, and the polarisability is by Clausius and Mossotti's relation. A single permittivity is a mean over directions, and the single index and the reflectance follow from the mean electronic permittivity. The principal indices are listed lowest first, and the birefringence is their spread.", "Tensors have x along a and y in the plane of a and b, and a Born tensor is that of the atom at its site's listed position, with a row for each direction of the field.", "The listed frequencies are harmonic, at Γ and transverse, with each degenerate set given once. Stability away from Γ wasn't calculated.", "The remaining notes are on the crystal's structure and ground state.", "Er is calculated as trivalent, with its 4f electrons held in the core, so their moment and levels are left out. Its PAW file is pslibrary's, regenerated with an added f projector that was set by agreement with VASP.", "The gap in r²SCAN is usually too narrow, but the 4f levels that are left out, above all Pr's and Tb's, can really lie inside a wide gap, and make the real one narrower still."], "caution": "Some of these results are doubtful; see the notes after them.", "values": {"static_permittivity": 12.3, "electronic_permittivity": 4.76, "ionic_permittivity": 7.56, "refractive_index": 2.18, "principal_refractive_indices": [2.003, 2.267, 2.267], "birefringence": 0.264, "reflectance_below_the_gap": 0.138, "electronic_polarisability_Å3_per_formula_unit": 11.7, "static_permittivity_tensor": [[14.3, 0, 0], [0, 14.3, 0], [0, 0, 8.38]], "electronic_permittivity_tensor": [[5.14, 0, 0], [0, 5.14, 0], [0, 0, 4.01]], "born_charges_e": [{"site": "Na", "mean": 1.23, "tensor": [[1.05, 0, 0], [0, 1.05, 0], [0, 0, 1.59]]}, {"site": "Er", "mean": 3.45, "tensor": [[4.18, 0, 0], [0, 4.18, 0], [0, 0, 2.0]]}, {"site": "S", "mean": -2.34, "tensor": [[-2.61, 0, 0], [0, -2.61, 0], [0, 0, -1.8]]}], "infrared_active_frequencies_cm-1": [122, 187, 189, 246], "permittivity_that_each_adds": [0.21, 1.0, 5.89, 0.45], "other_optical_frequencies_cm-1": [222, 285], "highest_polar_longitudinal_frequency_cm-1": 314}, "structure": {"cell": {"a": 3.931, "c": 19.821}, "sites": [["Na", "3a", 0, 0, 0], ["Er", "3b", 0, 0, 0.5], ["S", "6c", 0, 0, 0.2421]], "relaxed_in": "r²SCAN", "starting_structure": "a measured one from the Crystallography Open Database"}, "ground_state": {"method": "r²SCAN", "program": "our DFT code", "energy_above_hull_meV_per_atom": 0, "magnetic_order_without_4f_moments": "none"}, "notes_on_the_results": {"notes": ["The k-mesh may be coarse for the vibrations. It wasn't refined further, since a small error in their forces would change the static permittivity by under 4%.", "Of the 7.56 that the ions add to the mean permittivity, 5.89 comes from the vibration at 189 cm⁻¹ (kinetic energy 70% S, 16% Na and 14% Er) and 1.00 from that at 187 cm⁻¹ (87% Na and 11% S). The lowest vibration that adds 0.1 or more is at 122 cm⁻¹ (75% Na and 20% Er), and adds 0.21. The polar vibrations' mean frequency, weighted by what each adds and taken over inverse squares, is 188 cm⁻¹.", "The lowest optical vibration's kinetic energy is 75% Na and 20% Er, and the highest one's 100% S.", "The structure's symmetry forbids piezoelectricity.", "The remaining notes are on the crystal's structure and ground state.", "Learned potentials relaxed some other structures of this formula and put them higher, and DFT didn't calculate them, so one may still be lower."]}, "run_times": {"this_property": ["Our DFT code, r²SCAN DFPT Γ-point phonons, permittivity and Born charges with their ground state (4 atoms, 108 k-points, 256-point k-mesh for the field's response in a reduced basis, 400-point k-mesh for the sum of the electric susceptibility): 86 s on 4 vCPUs (AMD EPYC)."]}}